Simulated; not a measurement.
{"formula": "Ba2Nb6O15(TeO3)2", "space_group": "C2/m", "property": "orbital make-up of the electronic states", "method": {"name": "r²SCAN, with Löwdin's projections of the states", "program": "our DFT code", "known_error": "In our tests on 61 crystals, our DFT code and VASP agreed within 0.05 eV on a centre and 1 point on a share nine times in ten, but another choice of orbitals often changes a share by 10 to 60% of itself, and typically moves a centre by 0.1 eV, or by 0.3 for an early metal's d and 0.7 for a metal's p."}, "notes": ["Our DFT code projects the states on free atoms' orbitals, made orthogonal by Löwdin's method, and our own script averages over energy, so counts and shares are approximate.", "A shell's centre is the mean energy of the middle 80% of its filled states, over all its element's atoms, and its marks are the means around their 10% and 90% points. Its count includes its share of the bonds, so a formally empty shell has one too.", "What a shell has below the lowest energy that is counted, as in the 2s bands of N, O and F, is left out, so its count can be short.", "Energies are from the valence-band top, and states are counted down to −12 eV, or −17 for Ba 5p and Te 5s. A shell may have gaps between its marks, so its centre is a mean and needn't be a level. Weight in a distant band can pull a mark far out, and the centre too.", "The shares of the highest filled and the lowest empty state are means over any states that are degenerate with them. Those within 0.3 eV can differ, since a flatter band nearby can outweigh that state.", "The rest of the states lies in shells that aren't named, such as most elements' outer s, or in no orbital, as between the atoms. Most metals' empty p shells aren't projected on, so their neighbours' counts and shares take in part of that weight.", "The empty d shell of Ba is projected on for the shares, and not for the counts.", "The d shell of Ba is wide enough to take in part of the neighbours' states, so its weight in the filled states can be too high.", "These states are calculated without spin–orbit coupling, which would split Ba 5p and Te 5p.", "The remaining notes are on the crystal's structure and ground state.", "The gap in r²SCAN is typically 20 to 30% too narrow, by our tests."], "values": {"filled_shells": {"Ba 5p": {"electrons_per_atom": 5.9, "centre_eV": -10.43, "lower_mark_eV": -10.6, "upper_mark_eV": -9.7}, "Nb 4d": {"electrons_per_atom": 2.5, "centre_eV": -3.65, "lower_mark_eV": -5.1, "upper_mark_eV": -1.9}, "Te 5s": {"electrons_per_atom": 1.3, "centre_eV": -7.69, "lower_mark_eV": -9.3, "upper_mark_eV": -0.7}, "Te 5p": {"electrons_per_atom": 1.9, "centre_eV": -3.83, "lower_mark_eV": -5.2, "upper_mark_eV": -0.8}, "O 2p": {"electrons_per_atom": 4.9, "centre_eV": -2.24, "lower_mark_eV": -4.7, "upper_mark_eV": -0.5}}, "shares_within_0.3_eV_of_the_valence_band_top_percent": {"O 2p": 97, "the rest": 1}, "shares_within_0.3_eV_of_the_conduction_band_bottom_percent": {"Nb 4d": 89, "O 2p": 8, "Te 5p": 1, "the rest": 2}, "shares_of_the_highest_filled_state_percent": {"O 2p": 99, "the rest": 1}, "shares_of_the_lowest_empty_state_percent": {"Nb 4d": 91, "O 2p": 7, "the rest": 1}}, "structure": {"cell": {"a": 16.757, "b": 5.705, "c": 9.645, "beta": 96.78}, "sites": [["Ba", "4i", 0.1393, 0, 0.5285], ["Nb", "4i", 0.0982, 0, 0.9155], ["Nb", "4i", 0.3234, 0, 0.8308], ["Nb", "4i", 0.4808, 0, 0.3369], ["Te", "4i", 0.2746, 0, 0.2493], ["O", "2a", 0, 0, 0], ["O", "4h", 0, 0.2788, 0.5], ["O", "4i", 0.2095, 0, 0.8496], ["O", "4i", 0.358, 0, 0.3975], ["O", "4i", 0.4183, 0, 0.7209], ["O", "8j", 0.0659, 0.2408, 0.7788], ["O", "8j", 0.145, 0.2489, 0.0535], ["O", "8j", 0.2183, 0.2407, 0.331]], "relaxed_in": "r²SCAN", "starting_structure": "a measured one from the Crystallography Open Database"}, "ground_state": {"method": "r²SCAN", "program": "our DFT code", "energy_above_hull_meV_per_atom": 0, "magnetic_order": "none"}, "notes_on_the_results": {"notes": ["The highest energy at which Ba 5p holds most of the states is −10.25 eV, and the next band begins 1.05 eV above that."]}, "run_times": {"this_property": ["Our DFT code, r²SCAN single point with density of states, 2 runs (31 atoms, 75 k-points, 726-point k-mesh for the density of states): 95 to 96 s each on 16 vCPUs (AMD EPYC).", "Of these, the runs added for the analysis of the shells (methods run: r²SCAN) used 25 vCPU-minutes.", "Of these, the runs added for the analysis of the band edges (methods run: r²SCAN) used 26 vCPU-minutes.", "A calculation may also rest on runs that weren't added for it."]}}